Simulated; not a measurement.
{"formula": "RhPt9Al2", "space_group": "P4/mmm", "property": "magnetic moments under pressure", "method": {"name": "r²SCAN, from cells of slightly less and more volume with the shape and atoms relaxed, at 0 K", "program": "dft", "known_error": "In our tests of r²SCAN on three strongly magnetic metals, the net moment's fall with pressure was within 12% of the measured one in two of them, but three times too small in YFe₂, and in 29 crystals whose d ln m/d ln V was 1 or more, another meta-GGA found no magnetic order in half, and typically differed by a factor of two in the rest."}, "notes": ["The values leave out spin–orbit coupling.", "The remaining notes are on the crystal's structure and ground state.", "The magnetic orders were compared without spin–orbit coupling, which is strong on Rh, and can change which is lowest.", "r²SCAN can give a metal moments that are too large, or that the real one lacks, and can choose the wrong order."], "caution": "The crystal's structure or ground state is in some doubt; see the notes after the results.", "values": {"log_moment_slope_with_log_volume": 2.95, "hydrostatic_bulk_modulus_GPa": 250}, "structure": {"cell": {"a": 3.905, "c": 11.678}, "sites": [["Rh", "1a", 0, 0, 0], ["Pt", "1c", 0.5, 0.5, 0], ["Pt", "2e", 0, 0.5, 0.5], ["Pt", "2h", 0.5, 0.5, 0.3348], ["Pt", "4i", 0, 0.5, 0.1695], ["Al", "2g", 0, 0, 0.3336]], "relaxed_in": "r²SCAN", "starting_structure": "a calculated one from the Alexandria database"}, "ground_state": {"method": "r²SCAN", "program": "dft", "energy_above_hull_meV_per_atom": 31, "magnetic_order": "ferromagnetic", "kind_of_order_is_decided_in_this_method": false}, "notes_on_the_results": {"notes": ["With 2% less and more volume (steps of 0.02 in ln V), and the shape and atoms relaxed, in the same magnetic order, the pressure changes by +5.25 and −4.74 GPa, which is a bulk modulus of 250 GPa. Each 1% of volume changes a by 0.33% and c by 0.34%.", "The integral of the spin density's size, which is 0.21 μB per atom, changes by −6.19% when squeezed and by +5.60% when stretched, so d ln m/d ln V is 2.95. The net moment changes by −0.136 and +0.121 μB per formula unit.", "The remaining notes are on the crystal's structure and ground state.", "The magnetic order is undecided, since the lowest states are too close to rank with confidence."]}, "run_times": {"this_property": ["r²SCAN relaxation in a fixed cell, 7 runs (12 atoms, 486 k-points, spin-polarised): from 10 s (1 step) to 36 s (2 steps) on 16 vCPUs, summing to 3.1 min."]}}